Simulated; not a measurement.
{"formula": "Mg2NiO4", "space_group": "Imma", "property": "relaxed structure and formation energy", "method": {"name": "r²SCAN+U (U = 2.4 eV on Ni)", "program": "dft", "known_error": "On oxides and halides with a U in our tests, it missed measured formation enthalpies by 0.03 eV per atom and volumes by 1% on average. Its competing phases and elements may have used any of our builds. Put on one zero, their energies agreed within 0.13 meV per atom in nine of ten, but about one magnetic run in fifty ended in another state."}, "notes": ["A learned potential took the relaxation's first steps, and DFT finished it. No distortion of lower symmetry was looked for, except any that an order of spins or orbitals brings, so the crystal may be unstable against one.", "The hull is built from a list of measured and predicted phases of these elements, in the same method. Most of those were relaxed by a learned potential and then loosely by DFT, which in a few left the potential's cell as it was.", "The energies of the metals with a U, and of O₂, F₂ and Cl₂, each have a shift that is fitted to measured formation enthalpies.", "A label such as Mg1 counts that element's sites, in the structure's order.", "The formation energy is relative to hcp Mg, Ni's fitted energy and O₂'s fitted energy.", "Our list of phases has no other structure of this formula, so none was compared.", "In a compound of low-spin Fe, Co or Ni without moments, the gap in r²SCAN+U can be too wide as well as too narrow."], "structure": {"cell": {"a": 5.778, "b": 5.806, "c": 8.367}, "sites": [["Mg", "4a", 0, 0, 0], ["Mg", "4e", 0, 0.25, 0.6069], ["Ni", "4c", 0.25, 0.25, 0.25], ["O", "8h", 0, 0.0339, 0.2494], ["O", "8i", 0.2349, 0.25, 0.0271]], "relaxed_in": "r²SCAN+U (U = 2.4 eV on Ni)", "before_relaxation": {"source": "a guess, made by putting other elements into another crystal's structure, and relaxing or resizing it with learned potentials", "space_group": "Imma", "cell": {"a": 5.801, "b": 5.821, "c": 8.313}, "sites": [["Mg", "4a", 0, 0, 0], ["Mg", "4e", 0, 0.25, 0.6076], ["Ni", "4c", 0.25, 0.25, 0.25], ["O", "8h", 0, 0.0351, 0.2501], ["O", "8i", 0.2339, 0.25, 0.0259]]}}, "values": {"formation_energy_eV_per_atom": -2.027, "energy_above_hull_meV_per_atom": 95, "band_gap_eV": 0.76, "gap_is_direct": false, "least_direct_gap_eV": 1.01, "density_g_per_cm3": 4.05, "volume_Å3_per_atom": 10.02, "magnetic_order": "none", "dimensions_of_bonding": 3, "is_polar": false, "nearest_neighbours_Å": {"Ni–O": 1.87, "Mg–O": 1.9}, "neighbours": {"Mg1": "6 O (4 at 2.00 and 2 at 2.10 Å) [MgO₆ octahedron, angles 80 to 100°]", "Mg2": "4 O (2 at 1.90 and 2 at 2.04 Å) [MgO₄ tetrahedron]", "Ni": "6 O (2 at 1.87 and 4 at 1.91 Å) [NiO₆ octahedron, angles 82 to 98°]", "O1": "2 Ni at 1.91 Å and 2 Mg at 2.04 and 2.10 Å", "O2": "1 Ni at 1.87 Å and 3 Mg (1 at 1.90 and 2 at 2.00 Å)"}, "shortest_distances_of_other_pairs_Å": {"Ni–Ni": 2.89, "Mg–Mg": 2.9, "Mg–Ni": 2.93}, "lowest_mixture_of_other_formulas": [{"formula": "Mg4Ni3O8", "space_group": "I4/mmm", "share_of_atoms": 0.612, "formation_energy_eV_per_atom": -2.152, "structure_is_from": "our own calculations"}, {"formula": "Mg6NiO8", "space_group": "Fm-3m", "share_of_atoms": 0.306, "formation_energy_eV_per_atom": -2.629, "structure_is_by_analogy": true}, {"formula": "O2", "share_of_atoms": 0.082}], "energy_above_that_mixture_meV_per_atom": 95}, "notes_on_the_results": {"notes": ["Through its 6 O, Mg1 shares edges with 2 Mg and 4 Ni, and corners with 6 Mg (Mg–O–Mg 119 to 121°). Through its 4 O, Mg2 shares corners with 6 Mg (Mg–O–Mg 119 to 121°) and 6 Ni. Through its 6 O, Ni shares edges with 4 Mg and 2 Ni, and corners with 6 Mg.", "The relaxed crystal is itself among the listed phases, one built by analogy with a form of Mg₂PtO₄.", "No lower state came from starting with parallel spins.", "Occupations of the d shells' natural orbitals, out of 1 for each spin, with U = 2.4 eV on Ni: Ni, 1.00 × 2, 0.99, 0.55, 0.50 in both spins.", "The band gap is indirect, from Γ to a point near k = (0.42, 0.51, 0). The least direct gap lies at the zone-boundary point k = (0, 0, 1). Here k is in the reciprocal axes of the conventional cell."]}, "run_times": {"relaxation_and_ground_state": ["The learned potential PET-OMat, first guess at the structure, which DFT may not use (14 atoms): 11 s on 4 vCPUs (AMD EPYC).", "r²SCAN+U single point, 6 runs (14 atoms): from 7 s (5×5×5 k-mesh, light settings) to 15 s (72 k-points, spin-polarised) on 4 vCPUs (AMD EPYC), summing to 71 s.", "r²SCAN+U relaxation (14 atoms, 5×5×5 k-mesh, 5 steps): 6 s on 16 vCPUs (AMD EPYC).", "r²SCAN+U single point with band energies (14 atoms, 300 k-points, bands at 154 k-points): 9 s on 16 vCPUs (AMD EPYC).", "r²SCAN+U single point with band energies, 2 runs (14 atoms, 300 k-points): 14 s (bands at 18 k-points) and 14 s (bands at 15 k-points) on 4 vCPUs (AMD EPYC).", "Together these used 11 vCPU-minutes."]}}